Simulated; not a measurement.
{"formula": "Sc4SiSe3", "space_group": "P2/c", "property": "band gap", "method": {"name": "HSE06, without phonons or spin–orbit coupling", "program": "dft", "known_error": "In our tests HSE06 closed several narrow gaps, of up to 0.3 eV, and an optical one of 0.75 eV. A zero can also be false where the real crystal has a lower symmetry."}, "notes": ["The calculation keeps the crystal's symmetry, so it could miss a gap that needs orbitals or charges to order, or atoms to pair."], "caution": "The crystal's structure or ground state is in some doubt; see the notes after the results.", "values": {"band_gap_eV": 0.0}, "structure": {"cell": {"a": 6.739, "b": 7.744, "c": 6.672, "beta": 109.33}, "sites": [["Sc", "4g", 0.2356, 0.1183, 0.0018], ["Sc", "4g", 0.239, 0.3598, 0.4861], ["Si", "2e", 0, 0.1218, 0.25], ["Se", "2e", 0, 0.6213, 0.25], ["Se", "2f", 0.5, 0.3799, 0.25], ["Se", "2f", 0.5, 0.8732, 0.25]], "relaxed_in": "r²SCAN", "starting_structure": "a guess, made by putting other elements into another crystal's structure, and relaxing or resizing it with learned potentials"}, "ground_state": {"method": "r²SCAN", "program": "dft", "energy_above_hull_meV_per_atom": 0, "band_gap_eV": 0.0, "magnetic_order": "none"}, "notes_on_the_results": {"notes": ["The remaining notes are on the crystal's structure and ground state.", "Learned potentials relaxed some other structures of this formula and put them higher, and DFT didn't calculate them, so one may still be lower."]}, "run_times": {"this_property": ["HSE06 single point with band energies (16 atoms, 48 k-points, bands at 11 k-points): 8.1 min on 16 vCPUs (AMD EPYC)."]}}